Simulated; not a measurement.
{"formula": "Cs2ZnGe3Se8", "space_group": "P2_12_12_1", "property": "a calculation that gave no result", "of": "the gap and the moments in HISS, a hybrid with two range separations", "method": {"name": "a middle-range hybrid, starting from the crystal as relaxed in r²SCAN+rVV10", "program": "dft", "in_general": "HISS has exact exchange only at middle range (Lucero et al., 2012). Spin–orbit coupling and zero-point motion are left out. Allowing for those, in our tests it usually beat HSE06 in main-group semiconductors above 1.5 eV (tetrahedral ones mostly within 0.3), copper and silver halides, and wide-gap ionic crystals, though there it stays too narrow. Narrower gaps were too wide, and transition-metal oxides' by up to 3 eV. The DFT code gives the levels and the moments, and our own scripts find the band edges among them."}, "notes": ["Its times may leave out other runs that it had begun."], "structure": {"cell": {"a": 7.578, "b": 12.493, "c": 17.674}, "sites": [["Cs", "4a", 0.2462, 0.1837, 0.3488], ["Cs", "4a", 0.2475, 0.1213, 0.9472], ["Zn", "4a", 0.0094, 0.9985, 0.6522], ["Ge", "4a", 0.009, 0.5196, 0.3474], ["Ge", "4a", 0.2368, 0.5519, 0.6782], ["Ge", "4a", 0.2373, 0.5622, 0.017], ["Se", "4a", 0.0037, 0.8947, 0.0478], ["Se", "4a", 0.0062, 0.902, 0.2612], ["Se", "4a", 0.0157, 0.115, 0.7647], ["Se", "4a", 0.0201, 0.1176, 0.5406], ["Se", "4a", 0.2374, 0.3662, 0.6422], ["Se", "4a", 0.2406, 0.1282, 0.1505], ["Se", "4a", 0.2402, 0.374, 0.8444], ["Se", "4a", 0.2401, 0.3766, 0.0521]], "relaxed_in": "r²SCAN+rVV10", "starting_structure": "a measured one from the Crystallography Open Database"}, "notes_on_the_results": {"notes": ["The run of HISS didn't finish."]}, "run_times": {"this_calculation": ["HISS single point with band energies, unfinished (56 atoms, 4 k-points, bands at 3 k-points): 10 h on 32 vCPUs (AMD EPYC)."]}}